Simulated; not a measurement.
{"formula": "Tl4CeY3S8", "space_group": "R-3m", "property": "relaxed structure and formation energy", "method": {"name": "r²SCAN+rVV10", "program": "our DFT code", "known_error": "On compounds with a large volume per atom in our tests, it missed measured formation enthalpies by 0.06 eV per atom and volumes by 1.7% on average."}, "notes": ["A learned potential took the relaxation's first steps, and DFT finished it. No distortion of lower symmetry was looked for, except any that an order of spins or orbitals brings, so the crystal may be unstable against one.", "The values with spin–orbit coupling rest on a further run, with no atom moved and the spins started along c. All the others leave it out. In our tests on six compounds, our DFT code and VASP differed by 0.01 eV per atom on average in the coupling's effect on the formation energy.", "The hull is built from a list of measured and predicted phases of these elements, in the same method. Most of those were relaxed by a learned potential and then loosely by DFT, which in a few left the potential's cell as it was.", "In our tests the cohesive energies of 22 transition metals missed by 0.4 eV per atom on average, and a compound carries its elements' errors in proportion.", "Without spin–orbit coupling, which lowers free atoms of Tl, Pb, Bi and Po, the cohesive energy is too high.", "A label such as Tl1 counts that element's sites, in the structure's order.", "Our list of phases has no other structure of this formula, so none was compared.", "r²SCAN leaves the 4f electron of trivalent Ce at the Fermi level, which can make an insulator a metal. A partly filled 4f shell has several states in r²SCAN, and a calculation can end in one that is up to 0.1 eV per atom above the lowest.", "Beside the open 4f shell of trivalent Ce, Eu or Yb, the gap in r²SCAN+rVV10 usually opens at the 4f levels, and was 4 to 8 times too narrow in our tests on five oxides.", "With spin–orbit coupling a gap in r²SCAN+rVV10 is usually too narrow, so it needn't be nearer the real one than the gap without.", "r²SCAN+rVV10 can choose the wrong magnetic order, or give one to a crystal that really has none.", "The moment on Ce is the spin alone, without the orbital moment, which opposes the spin and is usually larger."], "caution": "Some of these results are doubtful; see the notes after them.", "structure": {"cell": {"a": 8.09, "c": 22.318}, "sites": [["Tl", "3a", 0, 0, 0], ["Tl", "9e", 0.5, 0, 0], ["Ce", "3b", 0, 0, 0.5], ["Y", "9d", 0.5, 0, 0.5], ["S", "6c", 0, 0, 0.2331], ["S", "18h", 0.1622, 0.8378, 0.0992]], "relaxed_in": "r²SCAN+rVV10", "before_relaxation": {"source": "a calculated one from the Alexandria database", "space_group": "R-3m", "cell": {"a": 8.16, "c": 22.54}, "sites": [["Tl", "3a", 0, 0, 0], ["Tl", "9e", 0.5, 0, 0], ["Ce", "3b", 0, 0, 0.5], ["Y", "9d", 0.5, 0, 0.5], ["S", "6c", 0, 0, 0.2324], ["S", "18h", 0.1632, 0.8368, 0.1002]]}}, "values": {"formation_energy_eV_per_atom": -1.717, "energy_above_hull_meV_per_atom": 5, "cohesive_energy_eV_per_atom": 4.93, "band_gap_eV": 0.76, "density_g_per_cm3": 5.83, "volume_Å3_per_atom": 26.35, "magnetic_order": "ferromagnetic", "kind_of_order_is_decided_in_this_method": false, "net_moment_μB_per_formula_unit": 1.0, "formation_energy_with_spin_orbit_eV_per_atom": -1.677, "band_gap_with_spin_orbit_eV": 0.62, "dimensions_of_bonding": 3, "is_polar": false, "nearest_neighbours_Å": {"Y–S": 2.75, "Ce–S": 2.83, "Tl–S": 3.17}, "neighbours": {"Tl1": "6 S at 3.17 Å [TlS₆ octahedron, angles 77 to 103°]", "Tl2": "6 S (2 at 3.23 and 4 at 3.24 Å) [TlS₆ octahedron, angles 77 to 103°]", "Ce": "6 S at 2.83 Å [CeS₆ octahedron, angles 86 to 94°]", "Y": "6 S (4 at 2.75 and 2 at 2.77 Å) [YS₆ octahedron, angles 86 to 94°]", "S1": "3 Y at 2.77 Å and 3 Tl at 3.23 Å", "S2": "2 Y at 2.75 Å, 1 Ce at 2.83 Å and 3 Tl (1 at 3.17 and 2 at 3.24 Å)"}, "lowest_mixture_of_other_formulas": [{"formula": "TlYS2", "space_group": "R-3m", "share_of_atoms": 0.75, "formation_energy_eV_per_atom": -1.736, "structure_is_from": "the Materials Project"}, {"formula": "TlCeS2", "space_group": "R-3m", "share_of_atoms": 0.25, "formation_energy_eV_per_atom": -1.677, "structure_is_by_analogy": true}], "energy_above_that_mixture_meV_per_atom": 5}, "notes_on_the_results": {"notes": ["Another state ties with parallel spins, which are shown by convention.", "Through its 6 S, Tl1 shares edges with 6 Tl and 6 Y, and corners with 6 Ce. Through its 6 S, Tl2 shares edges with 6 Tl, 2 Ce and 4 Y, and corners with 6 Y. Through its 6 S, Ce shares edges with 6 Tl and 6 Y, and corners with 6 Tl. Through its 6 S, Y shares edges with 6 Tl, 2 Ce and 4 Y, and corners with 6 Tl.", "The formation energy is relative to hcp Tl, fcc Ce, hcp Y (ferromagnetic in r²SCAN+rVV10, unlike the real metal; the moments lower that metal by about 40 meV per Y atom) and orthorhombic S₈.", "The magnetic order is undecided, since the lowest states are too close to rank with confidence. The spins lie 8.1 Å or more apart and hardly couple, so they would be paramagnetic at all but the lowest temperatures.", "Whether the band gap is direct is left open, since the calculated cell is nearly 4 copies of a smaller one, whose bands it folds together."]}, "run_times": {"relaxation_and_ground_state": ["The learned potential PET-MAD, first guess at the structure, which DFT may not use (16 atoms): 13 s on 4 vCPUs (AMD EPYC).", "Our DFT code, r²SCAN+rVV10 single point, 4 runs (16 atoms): from 41 s (3×3×3 k-mesh, light settings) to 1.8 min (50 k-points, spin-polarised, light settings) on 4 vCPUs (Intel Xeon), summing to 5.1 min.", "Our DFT code, r²SCAN+rVV10 single point, 5 runs (spin-polarised): from 17 s (16 atoms, 4×4×4 k-mesh, light settings) to 1.7 min (16 atoms, 128 k-points) on 16 vCPUs, summing to 4.9 min.", "Our DFT code, r²SCAN+rVV10 relaxation, 3 runs (spin-polarised): from 89 s (16 atoms, 100 k-points, 2 steps) to 4.0 min (16 atoms, 4×4×4 k-mesh, 7 steps) on 16 vCPUs (Intel Xeon), summing to 7.9 min.", "Our DFT code, r²SCAN+rVV10 single point with band energies, 3 runs (16 atoms, spin-polarised): from 37 s (3×3×3 k-mesh, bands at 13 k-points) to 99 s (100 k-points, bands at 50 k-points) on 16 vCPUs (Intel Xeon), summing to 3.5 min.", "Our DFT code, r²SCAN+rVV10+SOC single point with band energies, 2 runs (16 atoms, 3×3×3 k-mesh): 80 s (bands at 13 k-points) and 7.7 min (with a search for the band edges over many further k-points) on 16 vCPUs.", "Together these used 7.1 vCPU-hours."]}}